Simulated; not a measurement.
{"guest": "C", "face": "IrSi(011)", "about": "C in place of Si, from the face inwards. That bears on whether it gathers at the face of a growing film of IrSi, or is buried in it. The face was cut from the crystal with a = 5.56, b = 3.29, c = 6.27 Å, with Si outermost.", "method": "Plane-wave PAW DFT in VASP 6.6.1, with its usual datasets at 450 eV. rev-vdW-DF2 made the structures, from the proposals of the learned potential PET-MAD. RPBE, BEEF-vdW and r²SCAN+rVV10 are single points on those, with all lengths scaled to each one's own lattice. The face is an ideal one, in a small cell with no other defect, and energies are electronic unless they say otherwise. The slab is Ir32Si32, 10.3 Å thick with its lowest 20 atoms held, in a cell of 0.79 nm² by 24.1 Å. Its k-mesh is 3×3 for structures and 4×4 shifted for energies, which are extrapolated from a Gaussian smearing of 0.2 eV, and have a dipole correction. The slab's runs have no spin, and each state was tested for a magnet from one start in rev-vdW-DF2. Against rev-vdW-DF2's, lengths are +0.6% in RPBE, +0.3% in BEEF-vdW, -0.5% in r²SCAN+rVV10. The guest is counted from CH4 less 2 H2, in the gas, and the atom that it replaces from solid Si, which needn't be in equilibrium with this compound.", "search": "One Si atom was replaced in each of 4 of its planes. At each site, PET-MAD relaxed 32 starts up to 1.5 Å off the site, and DFT the lowest one or two that stayed within 2.4 Å of it and left the other atoms on theirs. Any structure in which whole planes of the film had slid was set aside, even if lower, since these values are for the unfaulted film. The guest may be lower between the atoms, on top of the face, or where a neighbour has filled the site, none of which is sought here, and nor is any barrier.", "known_errors": ["Our check against measurements, mostly quoted ones, had only lone atoms in pure metals, with no halogen and only two on a lattice site. It added the interstitials' zero-point energies. For the deepest H's energy against the enthalpy of solution in the bulk, in 14 cases (H), rev-vdW-DF2 was off by a mean 0.11 eV (24% of their mean size), and by 21% in the changes between them, which met our mark. The first figure is 42% in RPBE, 52% in BEEF-vdW and 23% in r²SCAN+rVV10. For the face's state against the deepest, beside the enthalpy of segregation, in 15 cases (C, S, Si and H), rev-vdW-DF2 was off by a mean 0.29 eV (23% of their mean size), and by 56% in the changes between them, which missed our mark. The first figure is 25% in RPBE, 25% in BEEF-vdW and 30% in r²SCAN+rVV10. Those on a lattice site were off by 0.70 eV (50%) and 0.75 eV (79%), against measurements that we had marked beforehand as weak.", "In random samples, the differences between a case's states and tops moved by a mean 0.01 eV (1% of their mean size) and at most 0.10 eV, in 174 cases, with two more k-points each way in rev-vdW-DF2. Lone atoms' formation energies then moved by a mean 0.01 eV (1% of their mean size) and at most 0.14 eV, in 171 cases. The Bader charges' grid wasn't tested.", "Our DFT code, a second code with its own datasets, differed on the energies between states and tops by a mean 0.02 eV (1% of their mean size) and at most 0.14 eV, in 122 cases, and in r²SCAN+rVV10 by a mean 0.02 eV (1% of their mean size) and at most 0.15 eV, in 122 cases. It didn't repeat the formation energies.", "On lattice sites, a larger slab moved those differences in rev-vdW-DF2 by a mean 0.11 eV (13% of their mean size) and at most 0.53 eV, in 18 cases, and the formation energies by a mean 0.09 eV (5% of their mean size) and at most 0.59 eV, in 20 cases.", "Between the atoms, a larger slab moved those differences in rev-vdW-DF2 by a mean 0.08 eV (4% of their mean size) and at most 0.37 eV, in 9 cases, and the formation energies by a mean 0.05 eV (4% of their mean size) and at most 0.20 eV, in 9 cases.", "With three times the starts, on the same potential, 1 of 119 states and 1 of 15 tops were new or over 0.05 eV lower."], "sites": [{"site_under_the_outermost_atoms_Å": 0.0, "the_guest_lies": "in the site", "formation_energy_eV": {"rev-vdW-DF2": 3.95, "RPBE": 4.23, "BEEF-vdW": 4.03, "r²SCAN+rVV10": 4.37, "range": "0.42 eV, 10% of their mean size", "signs": "agree"}, "energy_over_that_at_4.5_Å_eV": {"rev-vdW-DF2": -1.02, "RPBE": -1.12, "BEEF-vdW": -1.08, "r²SCAN+rVV10": -1.06, "range": "0.10 eV, 9% of their mean size", "signs": "agree"}, "in_rev-vdW-DF2": {"move_off_the_site_Å": 0.52, "height_over_the_clean_face's_outermost_atoms_Å": -0.28, "nearest_neighbours_Å": {"Ir": [2.03, 2.05, 2.05, 2.16]}, "bader_charge_e": -0.49, "largest_move_of_a_film_atom_Å": 0.72, "it_and_its_neighbours_Å": "C 0.00 0.00 -0.28; Ir 2.00 0.26 -0.52; Ir -0.30 1.97 -0.75; Ir -2.04 -0.07 -0.44; Ir 0.58 -2.04 -0.70"}}, {"site_under_the_outermost_atoms_Å": 1.5, "the_guest_lies": "in the site", "formation_energy_eV": {"rev-vdW-DF2": 4.58, "RPBE": 4.96, "BEEF-vdW": 4.75, "r²SCAN+rVV10": 5.07, "range": "0.49 eV, 10% of their mean size", "signs": "agree"}, "energy_over_that_at_4.5_Å_eV": {"rev-vdW-DF2": -0.39, "RPBE": -0.39, "BEEF-vdW": -0.36, "r²SCAN+rVV10": -0.36, "range": "0.03 eV, 8% of their mean size", "signs": "agree"}, "in_rev-vdW-DF2": {"move_off_the_site_Å": 0.68, "height_over_the_clean_face's_outermost_atoms_Å": -1.6, "nearest_neighbours_Å": {"Ir": [1.98, 2.02, 2.04, 2.21]}, "bader_charge_e": -0.46, "largest_move_of_a_film_atom_Å": 0.89, "it_and_its_neighbours_Å": "C 0.00 0.00 -1.60; Ir -0.92 -1.24 -2.83; Ir -0.45 1.79 -0.76; Ir 1.76 -0.10 -0.58; Ir 0.39 1.10 -3.48"}}, {"site_under_the_outermost_atoms_Å": 2.7, "the_guest_lies": "beside or over the vacancy, rather than in it", "formation_energy_eV": {"rev-vdW-DF2": 4.29, "RPBE": 4.68, "BEEF-vdW": 4.45, "r²SCAN+rVV10": 4.71, "range": "0.42 eV, 9% of their mean size", "signs": "agree"}, "energy_over_that_at_4.5_Å_eV": {"rev-vdW-DF2": -0.68, "RPBE": -0.67, "BEEF-vdW": -0.66, "r²SCAN+rVV10": -0.72, "range": "0.06 eV, 9% of their mean size", "signs": "agree"}, "in_rev-vdW-DF2": {"move_off_the_site_Å": 0.89, "height_over_the_clean_face's_outermost_atoms_Å": -2.54, "nearest_neighbours_Å": {"Ir": [1.99, 2.03, 2.04, 2.06]}, "bader_charge_e": -0.41, "largest_move_of_a_film_atom_Å": 1.01, "it_and_its_neighbours_Å": "C 0.00 0.00 -2.54; Ir 1.05 1.37 -1.53; Ir -1.60 0.22 -3.77; Ir -0.21 -1.02 -0.79; Ir 0.70 -1.68 -3.51"}}, {"site_under_the_outermost_atoms_Å": 4.5, "the_guest_lies": "in the site", "formation_energy_eV": {"rev-vdW-DF2": 4.97, "RPBE": 5.35, "BEEF-vdW": 5.11, "r²SCAN+rVV10": 5.43, "range": "0.46 eV, 9% of their mean size", "signs": "agree"}, "in_rev-vdW-DF2": {"move_off_the_site_Å": 0.46, "height_over_the_clean_face's_outermost_atoms_Å": -4.7, "nearest_neighbours_Å": {"Ir": [2.08, 2.09, 2.11, 2.14]}, "bader_charge_e": -0.47, "largest_move_of_a_film_atom_Å": 0.37, "it_and_its_neighbours_Å": "C 0.00 0.00 -4.70; Ir -0.43 -1.31 -6.25; Ir 1.81 0.12 -3.66; Ir -0.44 1.89 -3.87; Ir 0.93 1.06 -6.31"}}], "run_times": ["rev-vdW-DF2 single points on a crystal at several volumes in VASP, 2 runs (2 to 8 atoms): 395 to 931 s each on 16 vCPUs (AMD EPYC).", "RPBE single points on a crystal at several volumes in VASP, 2 runs (2 to 8 atoms): 23 to 225 s each on 16 vCPUs (AMD EPYC).", "BEEF-vdW single points on a crystal at several volumes in VASP, 2 runs (2 to 8 atoms): 395 to 875 s each on 16 vCPUs (AMD EPYC).", "r²SCAN+rVV10 single points on a crystal at several volumes in VASP, 2 runs (2 to 8 atoms): 367 to 589 s each on 16 vCPUs (AMD EPYC).", "a search with the learned potential PET-MAD, 5 runs (64 atoms): 69 to 89 s each on 16 vCPUs (AMD EPYC).", "rev-vdW-DF2 relaxation of a slab in VASP, with the learned potential PET-MAD choosing the steps, 10 runs (64 atoms): 1,075 to 1,740 s each on 16 vCPUs (AMD EPYC, Intel Xeon).", "rev-vdW-DF2 single point on a slab in VASP, with Bader's charges by critic2, 8 runs (64 atoms): 358 to 665 s each on 16 vCPUs (AMD EPYC, Intel Xeon).", "RPBE, BEEF-vdW and r²SCAN+rVV10 single points on a slab in VASP, 5 runs (64 atoms): 1,729 to 2,939 s each on 16 vCPUs (AMD EPYC, Intel Xeon).", "rev-vdW-DF2 test for spin in VASP, 5 runs (64 atoms): 1,115 to 1,394 s each on 16 vCPUs (AMD EPYC, Intel Xeon).", "rev-vdW-DF2 relaxation of a molecule, and its single points in four functionals, in VASP, 2 runs (2 to 5 atoms): 132 to 153 s each on 16 vCPUs (AMD EPYC)."]}